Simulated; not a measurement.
{"formula": "CsCo2Cl7", "space_group": "P2_1/m", "property": "relaxed structure and formation energy", "method": {"name": "r²SCAN+U+rVV10 (U = 2.3 eV on Co)", "program": "dft", "known_error": "On oxides and halides with a U in our tests, it missed measured formation enthalpies by 0.03 eV per atom and volumes by 2% on average. Its competing phases and elements may have used any of our builds. Put on one zero, their energies agreed within 0.13 meV per atom in nine of ten, but about one magnetic run in fifty ended in another state."}, "notes": ["The hull is built from a list of measured and predicted phases of these elements, in the same method. Most of those were relaxed by a learned potential and then loosely by DFT, which in a few left the potential's cell as it was.", "The energies of the metals with a U, and of O₂, F₂ and Cl₂, each have a shift that is fitted to measured formation enthalpies.", "A label such as Cl1 counts that element's sites, in the structure's order.", "The formation energy is relative to bcc Cs, Co's fitted energy and Cl₂'s fitted energy.", "Our list of phases has no other structure of this formula, so none was compared.", "Its gap is called direct or indirect in the zone of the magnetic cell, which is twice as large as the crystal's primitive cell and folds its bands.", "In our tests on five chlorides and bromides, the gap in r²SCAN with a U was up to 1.5 eV too narrow.", "r²SCAN+U+rVV10 can choose the wrong magnetic order, or give one to a crystal that really has none."], "caution": "Some of these results are doubtful; see the notes after them.", "structure": {"cell": {"a": 6.195, "b": 11.429, "c": 7.077, "beta": 91.45}, "sites": [["Cs", "2e", 0.0624, 0.25, 0.3593], ["Co", "4f", 0.4061, 0.1107, 0.8543], ["Cl", "2e", 0.1098, 0.25, 0.863], ["Cl", "2e", 0.5658, 0.25, 0.6402], ["Cl", "2e", 0.5518, 0.25, 0.089], ["Cl", "4f", 0.2572, 0.0057, 0.6282], ["Cl", "4f", 0.2706, 0.502, 0.1075]], "relaxed_in": "r²SCAN+U+rVV10 (U = 2.3 eV on Co)", "before_relaxation": {"source": "a calculated one from the Open Quantum Materials Database", "space_group": "P2_1/m", "cell": {"a": 6.221, "b": 11.064, "c": 7.276, "beta": 93.21}, "sites": [["Cs", "2e", 0.0683, 0.25, 0.3753], ["Co", "4f", 0.4161, 0.1183, 0.8814], ["Cl", "2e", 0.1358, 0.25, 0.8772], ["Cl", "2e", 0.5528, 0.25, 0.6809], ["Cl", "2e", 0.5597, 0.25, 0.0972], ["Cl", "4f", 0.2608, 0.0082, 0.6556], ["Cl", "4f", 0.2892, 0.5018, 0.0976]]}}, "values": {"formation_energy_eV_per_atom": -1.052, "energy_above_hull_meV_per_atom": 86, "band_gap_eV": 1.37, "gap_is_direct": false, "least_direct_gap_eV": 1.38, "density_g_per_cm3": 3.31, "volume_Å3_per_atom": 25.05, "magnetic_order": "antiferromagnetic", "kind_of_order_is_decided_in_this_method": true, "net_moment_μB_per_formula_unit": 0.0, "dimensions_of_bonding": 3, "is_polar": false, "nearest_neighbours_Å": {"Co–Cl": 2.19, "Cs–Cl": 3.53}, "neighbours": {"Cs": "12 Cl at 3.53 to 3.70 Å [CsCl₁₂ anticuboctahedron]", "Co": "6 Cl at 2.19 to 2.46 Å [CoCl₆ octahedron, uneven bonds, angles 80 to 98°]", "Cl1, Cl2 and Cl3": "2 Co at 2.43 to 2.46 Å (81 to 82° apart) and 2 Cs at 3.53 to 3.70 Å", "Cl4": "1 Co at 2.19 Å and 2 Cs at 3.53 and 3.57 Å", "Cl5": "2 Co at 2.37 and 2.38 Å (93° apart) and 1 Cs at 3.64 Å"}, "shortest_distances_of_other_pairs_Å": {"Co–Co": 3.18}, "lowest_mixture_of_other_formulas": [{"formula": "CoCl2", "space_group": "R-3m", "share_of_atoms": 0.5, "formation_energy_eV_per_atom": -1.06, "structure_is_from": "the Materials Project"}, {"formula": "CsCl4", "space_group": "P2_1/c", "share_of_atoms": 0.333, "formation_energy_eV_per_atom": -1.016, "structure_is_by_analogy": true}, {"formula": "CsCoCl3", "space_group": "P6_3/mmc", "share_of_atoms": 0.167, "formation_energy_eV_per_atom": -1.615, "structure_is_from": "the Materials Project"}], "energy_above_that_mixture_meV_per_atom": 86}, "notes_on_the_results": {"notes": ["DFT reaches this structure both by itself and after a learned potential has taken the relaxation's first steps. No distortion of lower symmetry was looked for, except any that an order of spins or orbitals brings, so the crystal may be unstable against one.", "Through its 6 Cl, Co shares a face with 1 Co, and an edge with 1 Co. That count leaves out Cs.", "Occupations of the d shells' natural orbitals, out of 1 for each spin, with U = 2.3 eV on Co: Co, majority 1.00 × 5 and minority 0.99, 0.52, 0.26, 0.15, 0.14.", "The electrons with a U may settle in several states, and this is the lowest that a search found in this cell."]}, "run_times": {"relaxation_and_ground_state": ["The learned potential PET-OMat, first guess at the structure, which DFT may not use (20 atoms): 15 s on 4 vCPUs (AMD EPYC).", "r²SCAN+U+rVV10 single point, 26 runs: from 7 s (20 atoms, 90 k-points) to 78 s (20 atoms, 48 k-points, spin-polarised, light settings) on 16 vCPUs, summing to 10 min.", "r²SCAN+U+rVV10 single point (20 atoms, 24 k-points, light settings): 25 s on 4 vCPUs (Intel Xeon).", "r²SCAN+U+rVV10 search for the lowest filling of the orbitals, 3 runs (20 atoms, 6 k-points, spin-polarised, light settings): 11 to 20 min each on 4 vCPUs (Intel Xeon), summing to 49 min.", "r²SCAN+U+rVV10 search for the lowest filling of the orbitals (40 atoms, 4 k-points, spin-polarised, light settings): 38 s on 16 vCPUs (Intel Xeon).", "r²SCAN+U+rVV10 relaxation, 6 runs: from 21 s (20 atoms, 12 k-points, spin-polarised, 4 steps) to 74 s (40 atoms, 8 k-points, spin-polarised, 6 steps) on 16 vCPUs (Intel Xeon), summing to 3.6 min.", "r²SCAN+U+rVV10 single point with band energies, 3 runs (40 atoms, 36 k-points, spin-polarised): from 1.7 min (bands at 38 k-points) to 5.0 min (bands at 57 k-points) on 16 vCPUs (Intel Xeon), summing to 11 min.", "Together these used 10 vCPU-hours."]}}